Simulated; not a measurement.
{"property": "migration barrier of a dopant or an impurity", "host": "HfZrO4", "host_structure": "ordered ferroelectric", "guest": "Be", "defect": "interstitial Be", "charge": 2, "unpaired_electrons": 0, "choice_of_charge": "Only this charge was tried. It needn't be the stable one at a given Fermi level.", "definition": "The highest point of the lowest path that was found on which the guest can travel without end in at least one direction, counted from the defect's lowest form (a form is a relaxed local minimum), at a fixed charge and spin. As for diffusion in equilibrium, the path needn't pass through that form, though a guest that starts there has to get out of it first. The guest may take a host atom's site while that atom stays beside it (within 3.3 Å for the lowest form, unless the path has a lower one, and about 4.7 Å on the way, or 0.3 Å more in the larger cell). It leaves out the energy to form the defect, and any trapping at others.", "method": "Plane-wave PAW DFT in our DFT code, on the host's r²SCAN lattice, with the supercell fixed and all atoms free. Forms were relaxed from many starts and joined by climbing-image elastic bands, in r²SCAN at 420 eV, in 96 sites with one mean-value k-point. The search then went on from its low forms and hops in 240 sites with the Γ point. In all it took 160 relaxations and 146 bands in r²SCAN. r²SCAN's barrier is from single points on the deciding structures, at 520 eV with one mean-value k-point. HSE06's adds to each of those the change from r²SCAN to HSE06 in the 96-site cell, where both relaxed the forms and the bands. HSE06 had no search of its own. The barrier has no spin polarisation. Single points at 420 eV, with the searches' k-points, then tested the lowest form and the highest saddle against r²SCAN's triplet and, if that lay under 2.5 eV above, against a start with opposite spins. Warnings about magnetism can come from those. A charged cell has a uniform background, and no correction, which would nearly cancel in a barrier. There is no zero-point, thermal, spin–orbit or added dispersion term.", "known_errors": "Against measured barriers of interstitials, r²SCAN missed 13 in covalent semiconductors, mostly silicon, by 0.11 eV on average (at worst 0.75 too low); 5 of H, Li and He in TiO₂, SnO₂ and In₂O₃ by 0.42 eV on average (at worst 1.15 too low); and 10 loosely measured ones, most in nitrides, by 0.43 eV on average (at worst 1.15 too low). HSE06 did about as well. None was of a halogen or in HfO₂, ZrO₂ or Al₂O₃, and a measured barrier can include trapping or be along a harder direction. The search can miss a lower form or path. A second one, with other random starts and twice the effort, moved 3 of 97 barriers by over 0.1 eV. VASP, on the same structures, came within 0.02 eV of 18 r²SCAN barriers of closed-shell defects in hosts with a gap, on average, and 0.11 at worst.", "migration_barrier_eV": {"r2SCAN": 0.94, "HSE06": 0.91}, "r2SCAN_barrier_is_for_travel": "along [1 0 0]", "directions": {"about": "These are r²SCAN's as relaxed, and those by extent count from form A. Directions and planes are in the conventional cell, and stand for their equivalents, which together may span more dimensions than one path does. All but the lowest had a lighter search, and so are upper bounds.", "r2SCAN_barriers_by_extent_of_travel_eV": {"along [1 0 0]": 0.94, "within the (0 1 0) plane": 1.18, "in all three dimensions": 2.75}}, "path": {"about": "Structures and energies here are r²SCAN's as relaxed, before the final single points, and energies count from form A. A letter stands for all of a form's copies by symmetry, and a hop may be taken either way. Up to five of the lowest forms are listed, with those on the path. Other atoms than those named may lie well off their sites.", "forms": {"A": {"r2SCAN_energy_eV": 0.0, "is": "Be between the sites. Nearest to the guest are 4 O at 1.55 to 1.71 Å."}, "B": {"r2SCAN_energy_eV": 0.13, "is": "Be between the sites. Nearest to the guest are 4 O at 1.55 to 1.70 Å."}, "C": {"r2SCAN_energy_eV": 0.19, "is": "Be between the sites. Nearest to the guest are 4 O at 1.60 to 1.66 Å."}, "D": {"r2SCAN_energy_eV": 0.33, "is": "Be between the sites. Nearest to the guest are 4 O at 1.60 to 1.67 Å."}, "E": {"r2SCAN_energy_eV": 0.38, "is": "Be between the sites. Nearest to the guest are 4 O at 1.51 to 1.69 Å."}}, "hops": [{"hop": 1, "between": ["A", "D"], "largest_moves": "Be by 2.2 Å", "r2SCAN_energies_along_it_eV": [0.0, 0.18, 0.43, 0.48, 0.94, 0.56, 0.33], "is_the_highest": true}, {"hop": 2, "between": ["B", "D"], "largest_moves": "Be by 0.8 Å", "r2SCAN_energies_along_it_eV": [0.13, 0.23, 0.44, 0.38, 0.33]}, {"hop": 3, "between": ["E", "B"], "largest_moves": "Be by 1.2 Å", "r2SCAN_energies_along_it_eV": [0.38, 0.47, 0.35, 0.25, 0.13]}, {"hop": 4, "between": ["E", "A"], "largest_moves": "Be by 1.9 Å", "r2SCAN_energies_along_it_eV": [0.38, 0.83, 0.29, 0.29, 0.0]}], "a_sequence_of_hops_that_repeats": [1, 2, 3, 4], "at_the_highest_saddle": "Nearest to the guest are 3 O at 1.49 to 1.57 Å."}, "r2SCAN_as_relaxed_by_sites_in_the_supercell_eV": {"96": 0.94, "240": 0.94, "96, for the larger cell's form and saddle": 0.94}, "structures": {"about": "The cells are the host's r²SCAN ones. The atoms are those within 4.5 Å of the guest, in Å from it, as r²SCAN relaxed them. The saddle needn't lie beside the lowest form.", "space_group": "Pc (7)", "conventional_cell_ang": [[5.079, 0.0, 0.0], [0.0, 5.051, 0.0], [-0.016, 0.0, 5.266]], "supercell_ang": [[10.173, -10.103, -5.266], [-10.173, -10.103, 5.266], [-5.046, -10.103, -10.531]], "lowest_form": ["Be 0.00 0.00 0.00", "O -0.30 0.65 -1.38", "O -1.04 -1.19 0.37", "O -0.29 1.23 1.05", "O 1.33 -0.96 0.50", "Hf 0.33 -0.27 2.36", "Hf 0.33 2.55 -0.63", "O 2.17 1.52 -0.14", "Zr -2.45 -0.32 -0.99", "Hf 0.25 -2.68 -0.65", "O -1.03 -1.62 -2.20", "Zr 2.83 -0.23 -0.98", "O 1.52 -1.66 -2.02", "O -2.96 1.42 -0.08", "Hf 0.28 -0.32 -3.28", "O 2.13 0.72 2.62", "O 2.10 0.71 -2.75", "O -1.00 -1.66 3.14", "Zr -2.31 2.41 1.72", "O -0.43 -3.58 1.14", "O -3.58 -1.27 0.63", "Zr -2.29 -2.64 1.70", "O -0.99 3.73 0.48", "O -0.48 0.78 3.84", "O -2.97 0.69 2.55", "O 1.56 -1.66 3.31", "Zr 2.82 2.43 1.69", "O 2.08 -3.52 -0.08", "O -2.98 0.69 -2.73", "O -0.97 3.37 -2.16", "O 1.52 3.82 0.64", "O 4.01 -1.27 0.46", "Zr 2.83 -2.65 1.72", "O 1.56 3.44 -2.00", "O -0.43 1.40 -4.08", "O -3.61 -1.69 -2.03"], "highest_saddle": ["Be 0.00 0.00 0.00", "O 1.04 0.87 0.62", "O 0.33 -1.53 -0.10", "O -1.23 0.74 -0.64", "O 0.94 0.17 -2.09", "Zr -1.03 -0.98 -1.84", "O -1.49 0.16 1.87", "Zr -0.92 2.02 1.18", "Hf 1.80 -0.89 1.57", "Hf 1.69 1.91 -1.27", "O -2.19 -1.82 -0.07", "O 0.39 3.22 -0.15", "O 1.00 0.17 3.20", "O 0.43 -2.22 2.49", "O 2.91 -1.84 0.06", "Zr -0.91 -3.17 1.08", "O 0.36 -2.22 -2.79", "O 3.47 0.88 -0.71", "Hf -3.40 -0.82 1.39", "O -1.63 0.13 -3.41", "Hf 1.68 -3.18 -1.21", "O 0.40 2.87 2.49", "O -2.18 3.19 0.00", "Zr -0.86 -0.82 3.72", "O -2.14 -2.16 2.62", "O 0.42 2.86 -2.82", "O 3.56 0.15 1.96", "Hf -3.46 1.90 -1.26", "O -4.04 0.88 0.50", "O 0.94 -4.09 0.51", "O -2.24 -2.33 -2.76", "Hf 1.67 -0.82 -3.85", "O 2.92 3.24 0.01", "O -2.12 2.80 -2.60", "O 2.91 -2.18 -2.60", "O -1.58 -4.13 -0.74", "O -2.17 2.88 2.67"]}, "warnings_in_any_run_including_those_set_aside": {"cutoff_below_recommended": "The cutoff of 420 eV is below the recommended 500 eV.", "changed_orbitals": "An atom's p, d or f electrons moved to other orbitals or atoms between two SCF runs.", "neb_end_point": "The first end point is at least 0.187 eV higher than another geometry on the same side of the energy maximum, so the barrier from this end point is underestimated.", "lost_moment": "An atom or the cell lost its initial magnetic moment."}, "run_times": ["a first look at one charge, with several r²SCAN relaxations side by side, in our DFT code (97 atoms): 227 s on 16 vCPUs (AMD EPYC).", "a stretch of the search, which is many r²SCAN relaxations and elastic bands, in our DFT code, 5 runs (97 to 241 atoms): 259 to 6,568 s each on 16 vCPUs (AMD EPYC).", "r²SCAN single point, in our DFT code, 2 runs (97 atoms): 27 to 32 s each on 16 vCPUs (AMD EPYC).", "r²SCAN single point, at the higher cutoff and on the finer mesh, in our DFT code, 5 runs (241 atoms): 93 to 114 s each on 16 vCPUs (AMD EPYC).", "relaxations in r²SCAN and then in HSE06, in our DFT code, 3 runs (97 atoms): 104 to 203 s each on 16 vCPUs (AMD EPYC, Intel Xeon).", "elastic bands in r²SCAN and then in HSE06, with their ends' relaxations, in our DFT code, 2 runs (97 atoms): 424 to 538 s each on 16 vCPUs (AMD EPYC).", "HSE06 single point, in our DFT code (97 atoms): 73 s on 16 vCPUs (AMD EPYC).", "r²SCAN single points that test a closed shell against spin-polarised states, in our DFT code, 3 runs (97 to 241 atoms): 78 to 236 s each on 16 vCPUs (AMD EPYC)."]}